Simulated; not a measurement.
{"formula": "Hf2TaB6", "space_group": "P6/mmm", "property": "relaxed structure and formation energy", "method": {"name": "r²SCAN", "program": "dft", "known_error": "On alloys and other crystals with few anions or none in our tests, it missed measured formation enthalpies by 0.05 eV per atom and volumes by 1.5% on average. Its competing phases and elements may have used one too. Put on one zero, their energies agreed within 0.13 meV per atom in nine of ten, but about one magnetic run in fifty ended in another state."}, "notes": ["A learned potential took the relaxation's first steps, and DFT finished it. No distortion of lower symmetry was looked for, except any that an order of spins or orbitals brings, so the crystal may be unstable against one.", "The values with spin–orbit coupling rest on a further run, with no atom moved. All the others leave it out.", "The hull is built from a list of measured and predicted phases of these elements, in the same method. Most of those were relaxed by a learned potential and then loosely by DFT, which in a few left the potential's cell as it was.", "In our tests the cohesive energies of 22 transition metals missed by 0.4 eV per atom on average, and a compound carries its elements' errors in proportion.", "The states at the Fermi level are averaged over about 0.1 eV.", "The formation energy is relative to hcp Hf, bcc Ta and α-rhombohedral B.", "Our list of phases has no other structure of this formula, so none was compared."], "structure": {"cell": {"a": 5.401, "c": 3.416}, "sites": [["Hf", "2c", "1/3", "2/3", 0], ["Ta", "1a", 0, 0, 0], ["B", "6k", 0.3315, 0, 0.5]], "relaxed_in": "r²SCAN", "before_relaxation": {"source": "a calculated one from the Alexandria database", "space_group": "P6/mmm", "cell": {"a": 5.427, "c": 3.416}, "sites": [["Hf", "2c", "1/3", "2/3", 0], ["Ta", "1a", 0, 0, 0], ["B", "6k", 0.3313, 0, 0.5]]}}, "values": {"formation_energy_eV_per_atom": -0.947, "energy_above_hull_meV_per_atom": 15, "cohesive_energy_eV_per_atom": 7.37, "band_gap_eV": 0.0, "states_at_fermi_level_per_eV_per_atom": 0.19, "unenhanced_sommerfeld_coefficient_mJ_per_K2_per_mol_of_atoms": 0.44, "density_g_per_cm3": 11.6, "volume_Å3_per_atom": 9.59, "magnetic_order": "none", "formation_energy_with_spin_orbit_eV_per_atom": -0.945, "band_gap_with_spin_orbit_eV": 0.0, "states_at_fermi_level_with_spin_orbit_per_eV_per_atom": 0.2, "dimensions_of_bonding": 3, "is_polar": false, "nearest_neighbours_Å": {"B–B": 1.79, "Ta–B": 2.47, "Hf–B": 2.49}, "neighbours": {"Hf": "12 B at 2.49 Å, 5 Hf (3 at 3.12 and 2 at 3.42 Å) and 3 Ta at 3.12 Å", "Ta": "12 B at 2.47 Å, 6 Hf at 3.12 Å and 2 Ta at 3.42 Å", "B": "3 B (2 at 1.79 and 1 at 1.82 Å), 2 Ta at 2.47 Å and 4 Hf at 2.49 Å"}, "lowest_mixture_of_other_formulas": [{"formula": "HfB2", "space_group": "P6/mmm", "share_of_atoms": 0.667, "formation_energy_eV_per_atom": -1.07, "structure_is_from": "the Materials Project"}, {"formula": "Ta5B12", "space_group": "R-3m", "share_of_atoms": 0.236, "formation_energy_eV_per_atom": -0.711, "structure_is_from": "our own calculations"}, {"formula": "Ta3B4", "space_group": "Immm", "share_of_atoms": 0.097, "formation_energy_eV_per_atom": -0.827, "structure_is_from": "the Materials Project"}], "energy_above_that_mixture_meV_per_atom": 15}, "notes_on_the_results": {"notes": ["The relaxed crystal is itself among the listed phases, one from Alexandria.", "No lower state came from starting with parallel or opposed spins."]}, "run_times": {"relaxation_and_ground_state": ["The learned potential PET-MAD, first guess at the structure, which DFT may not use (9 atoms): 15 s on 4 vCPUs (AMD EPYC).", "r²SCAN single point, 8 runs: from 7 s (9 atoms, 175 k-points, spin-polarised) to 14 s (18 atoms, 245 k-points, spin-polarised, light settings) on 4 vCPUs (AMD EPYC), summing to 81 s.", "r²SCAN single point, 2 runs (18 atoms, 240 k-points, spin-polarised, light settings): 14 to 18 s each on 16 vCPUs (AMD EPYC).", "r²SCAN relaxation (9 atoms, 539 k-points, 6 steps): 12 s on 4 vCPUs (AMD EPYC).", "r²SCAN single point with band energies (9 atoms, 768 k-points, bands at 204 k-points): 14 s on 4 vCPUs (AMD EPYC).", "r²SCAN single point with density of states (9 atoms, 243 k-points, 1,944-point k-mesh for the density of states): 13 s on 4 vCPUs (AMD EPYC).", "r²SCAN+SOC single point with density of states (9 atoms, 243 k-points, 1,944-point k-mesh for the density of states): 13 s on 16 vCPUs (AMD EPYC).", "Together these used 21 vCPU-minutes."]}}